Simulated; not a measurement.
{"formula": "Ac4B4Br5", "space_group": "C2/m", "property": "optical response and colour of a metal", "method": {"name": "r²SCAN+rVV10", "program": "dft", "known_error": "In our tests on 21 metals, its reflectance near 633 nm missed the measured one by 4 percentage points in the median, but by 19 to 28 in copper, TiN and AuAl₂, and in an earlier test by 38 in VN."}, "notes": ["The spectrum is that of independent particles, without local fields or spin–orbit coupling. The free electrons' damping isn't calculated, but taken as 0.1 eV. The transitions between bands are smeared by 0.1 eV, and their lifetimes, which would smooth peaks and dips, are left out.", "A reflectance is a flat surface's at normal incidence, and the colour is that of its mirror reflection in daylight. They and ε are means over polarisations. The film is free-standing and has that mean ε, and the sunlight is AM1.5G. The sphere is far smaller than the wavelength, and a value for a range is a mean over photon energy. The dip is the lowest clear local minimum from 390 to 750 nm, and its place is only rough.", "The lowest plasmon is taken as the first energy at which ε₁ rises through zero with an ε₂ under 2, or under 5 if that zero is sharp. The strongest peak of energy loss can lie far higher."], "caution": "Some of these results are doubtful; see the notes after them.", "values": {"unscreened_plasma_energy_of_free_electrons_eV": 1.71, "least_unscreened_plasma_energy_over_polarisations_eV": 0.04, "polarisation_of_plasmon_and_onset": "in the direction in which the crystal conducts best", "lowest_plasmon_eV": 1.84, "interband_onset_eV": 0.43, "width_of_clear_window_above_plasmon_eV": 0.0, "reflectance_percent": {"450 nm": 25, "550 nm": 25, "633 nm": 22, "650 nm": 22}, "permittivity_at_633_nm": {"ε1": 7.1, "ε2": 3.0}, "dip_in_reflectance": {"wavelength_nm": 640, "reflectance_percent": 22}, "interband_ε2": {"0.5 eV": 2.4, "0.75 eV": 15, "1 eV": 7.8, "1.25 eV": 3.2, "1.5 eV": 2.8, "2 eV": 3.4, "3 eV": 5.5, "5 eV": 3.1}, "colour_CIELAB": {"L*": 56, "a*": -4, "b*": -2, "C*": 4}, "sunlight_absorbed_by_an_opaque_piece_percent": 69, "daylight_through_a_10_nm_film_percent": 62, "width_of_hyperbolic_range_eV": 0.57, "absorption_of_a_small_sphere_in_water_um2_per_um3": {"400 to 700 nm": 12, "700 to 1350 nm": 10}, "mean_interband_ε2_from_800_to_2500_nm": 7.0}, "structure": {"cell": {"a": 17.825, "b": 4.366, "c": 10.03, "beta": 120.98}, "sites": [["Ac", "4i", 0.1578, 0, 0.2338], ["Ac", "4i", 0.4382, 0, 0.1957], ["B", "4g", 0, 0.3161, 0], ["B", "4i", 0.0228, 0, 0.9286], ["Br", "2c", 0, 0, 0.5], ["Br", "4i", 0.241, 0, 0.847], ["Br", "4i", 0.3525, 0, 0.5488]], "relaxed_in": "r²SCAN+rVV10", "starting_structure": "a guess, made by putting other elements into another crystal's structure, and relaxing or resizing it with learned potentials"}, "ground_state": {"method": "r²SCAN+rVV10", "program": "dft", "energy_above_hull_meV_per_atom": 0, "magnetic_order": "none"}, "notes_on_the_results": {"notes": ["The free electrons' plasma energy is 1.71 eV (2.9 along b, 0.5 along c and 0.0 perpendicular to the bc plane). The plasmon is given for light polarised in the direction in which the crystal conducts best. That polarisation's ε₁ first rises through zero at 0.51 eV, but with an ε₂ of 11 that is too damped to count as a plasmon. The lowest zero that is sharp, or has little loss, is the plasmon at 1.84 eV.", "Up to 8 eV, the mean ε₂ of the transitions between bands has local peaks of 17 at 0.8 eV, 5.5 at 3.2 eV and 3.9 at 4.4 eV. For light polarised in the direction in which the crystal conducts best, the ε₂ of the transitions between bands first reaches 1 at 0.43 eV. It is over 1 at the plasmon, so no clear window, in which it would stay under 1, opens there.", "At 633 nm, by axis, ε is 1.3 + 1.6i along b, 7.3 + 1.1i at 52° from a and 13 + 6.3i at 21° from c. Depending on the polarisation, the reflectance runs from 8 to 35%, a contrast of 27 points.", "Between 0.5 and 5 eV, a small sphere of it in water absorbs with its most prominent peak at 1.58 eV, where its cross-section for each volume is 20 μm² per μm³ and ε is −2.7 + 2.9i for the polarisation that absorbs most. The sphere's plasmon needs ε₁ near −3.5 and a small ε₂.", "From 0.97 eV to 1.54 eV the crystal is hyperbolic: ε₁ is negative for one polarisation and positive for another, and in both larger in size than ε₂. The loss matters least at 1.20 eV, where ε is −11 + 5.7i along b and 9.3 + 2.8i at 28° from a. Its lower end is set by the negative ε₁, and just beyond it ε is −23 + 23i along b. Its upper end is set by the negative ε₁, and just beyond it ε is −3.1 + 3.1i along b.", "Its free electrons move almost only along one direction. Such a metal often opens a gap by a Peierls distortion, which needs a larger cell or less symmetry than the relaxation allows.", "The remaining notes are on the crystal's structure and ground state.", "The crystal's relaxation moved far from the starting structure.", "The crystal's relaxation began in space group C2/m with 26 atoms in the primitive cell, and ended within 0.03 Å of a smaller cell in that group."]}, "run_times": {"this_property": ["r²SCAN+rVV10 single point with independent-particle optics (13 atoms, 200 k-points, 141 empty bands, k·p interpolation between the k-points): 44 min on 16 vCPUs (Intel Xeon)."]}}